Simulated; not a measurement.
{"formula": "Ga2ZrF6", "space_group": "C2/m", "property": "phonon spectrum", "method": {"name": "harmonic phonons by finite displacements in r²SCAN+rVV10", "program": "Our DFT code for the forces and phonopy 4.13 for the interpolation, with our own scripts for the force constants and sums", "known_error": "In our tests of r²SCAN, 11 of 136 crystals with a measured structure had an imaginary mode, and in 7 crystals whose lowest mode was at 20i to 73i cm⁻¹, VASP's lay within 9 cm⁻¹ of it."}, "notes": ["The force constants are from frozen waves at 6 distinct wavevectors, on a superlattice that is at least 11 Å across.", "The LO–TO splitting is from Born charges and ε∞ found by perturbation theory in our DFT code with r²SCAN.", "The optical frequencies at Γ are without the shift of the longitudinal modes.", "The zone's boundary is listed only where a wave doubles the cell.", "The dispersion's lines are in the reciprocal axes of the conventional cell, and run from Γ up to the wave that doubles the primitive cell. A point with * is interpolated, which is least sure for the lowest branches, and can make a real mode imaginary. At ζ = 0 the longitudinal modes have their shift for that direction.", "A negative frequency is an imaginary one.", "Wavevectors q are in the reciprocal axes of the conventional cell.", "The remaining notes are on the crystal's structure and ground state.", "The gap of a halide in r²SCAN+rVV10 is typically 25 to 35% too narrow, by our tests."], "caution": "Some of these results are doubtful; see the notes after them.", "values": {"has_imaginary_modes": true, "most_imaginary_frequency_cm-1": -41, "most_imaginary_at": "Γ", "highest_frequency_cm-1": 616, "optical_frequencies_at_gamma_cm-1": [-41, 54, 63, 87, 88, 100, 105, 120, 139, 147, 153, 160, 209, 210, 224, 227, 232, 262, 429, 434, 435, 439, 465, 597], "highest_longitudinal_frequency_at_gamma_cm-1": 616, "frequencies_at_zone_boundary_cm-1": {"q = (1/2, 1/2, 1/2)": [-30, 48, 52, 59, 74, 81, 100, 103, 106, 121, 124, 137, 147, 155, 161, 190, 212, 214, 224, 256, 266, 435, 435, 436, 480, 481, 591], "q = (1, 0, 0)": [21, 31, 40, 63, 65, 79, 81, 88, 121, 127, 129, 137, 144, 162, 173, 204, 206, 224, 228, 232, 250, 434, 435, 437, 465, 507, 592], "q = (0, 0, 1/2)": [31, 42, 43, 49, 54, 54, 78, 90, 91, 107, 109, 142, 158, 162, 183, 207, 221, 225, 226, 248, 271, 430, 434, 434, 440, 604, 607], "q = (1, 0, 1/2)": [36, 44, 49, 71, 73, 84, 85, 90, 92, 130, 132, 135, 145, 149, 171, 198, 201, 212, 231, 238, 285, 434, 440, 448, 454, 482, 593], "q = (1/2, 1/2, 0)": [42, 53, 60, 70, 74, 83, 86, 96, 107, 123, 129, 144, 148, 163, 190, 192, 206, 217, 226, 238, 246, 431, 432, 446, 466, 528, 593]}, "dispersion_cm-1": {"(ζ, 0, 0)": {"ζ = 0": [-41, 0, 0, 0, 54, 63, 87, 100, 105, 120, 124, 147, 147, 153, 160, 210, 213, 224, 232, 242, 262, 434, 435, 439, 463, 548, 597], "ζ = 1/2*": [-24, 17, 26, 48, 56, 78, 87, 88, 113, 114, 127, 142, 144, 162, 169, 209, 210, 226, 227, 235, 260, 434, 436, 437, 464, 525, 595], "ζ = 1": [21, 31, 40, 63, 65, 79, 81, 88, 121, 127, 129, 137, 144, 162, 173, 204, 206, 224, 228, 232, 250, 434, 435, 437, 465, 507, 592]}, "(0, ζ, 0)": {"ζ = 0": [-41, 0, 0, 0, 54, 63, 88, 95, 100, 106, 120, 139, 153, 160, 205, 209, 211, 224, 227, 232, 262, 429, 434, 439, 465, 562, 597], "ζ = 1/2*": [36, 48, 64, 64, 76, 95, 95, 100, 106, 109, 131, 142, 149, 164, 185, 203, 208, 213, 222, 239, 243, 427, 429, 447, 478, 523, 596], "ζ = 1": [21, 31, 40, 63, 65, 79, 81, 88, 121, 127, 129, 137, 144, 162, 173, 204, 206, 224, 228, 232, 250, 434, 435, 437, 465, 507, 592]}, "(0, 0, ζ)": {"ζ = 0": [-41, 0, 0, 0, 54, 63, 87, 88, 100, 105, 120, 141, 147, 153, 186, 210, 221, 224, 232, 259, 262, 433, 434, 435, 439, 597, 616], "ζ = 1/4*": [-21, 17, 33, 36, 52, 60, 84, 88, 97, 106, 116, 141, 152, 158, 185, 208, 221, 225, 229, 251, 269, 431, 434, 435, 440, 599, 613], "ζ = 1/2": [31, 42, 43, 49, 54, 54, 78, 90, 91, 107, 109, 142, 158, 162, 183, 207, 221, 225, 226, 248, 271, 430, 434, 434, 440, 604, 607]}}, "density_of_states": {"bin_width_cm-1": 40, "percent_of_modes": [5, 15, 16, 13, 7, 14, 6, 0, 0, 0, 9, 6, 2, 1, 4, 1], "percent_imaginary": 1.2}, "mean_frequency_cm-1": null, "zero_point_energy_meV_per_atom": null, "vibrational_entropy_J_per_K_mol_atoms": null, "isochoric_heat_capacity_J_per_K_mol_atoms": null}, "structure": {"cell": {"a": 9.456, "b": 5.629, "c": 5.795, "beta": 89.65}, "sites": [["Ga", "4i", 0.342, 0, 0.4289], ["Zr", "2a", 0, 0, 0], ["F", "4i", 0.135, 0, 0.2667], ["F", "8j", 0.1139, 0.2543, 0.8385]], "relaxed_in": "r²SCAN+rVV10", "starting_structure": "a calculated one from the Alexandria database"}, "ground_state": {"method": "r²SCAN+rVV10", "program": "our DFT code", "energy_above_hull_meV_per_atom": 177, "magnetic_order": "none"}, "notes_on_the_results": {"notes": ["There are imaginary modes at 2 of the 6 wavevectors that were calculated. The lowest calculated mode is 41i cm⁻¹ at Γ. It has 76% of its kinetic energy on F and 24% on Ga. F moves furthest. So the crystal would distort at 0 K, unless zero-point motion prevents it. Heat can make such a structure stable, which harmonic phonons can't show.", "The sums over the modes don't count as values, since they need every mode to be real. With every imaginary mode, which is 1.2% of all, taken as a real one of the same size, the sums over the zone give a mean frequency of 212 cm⁻¹, a zero-point energy of 39.4 meV per atom, and at 298 K an entropy of 33.7 and a heat capacity of 22.2 J/(K·mol of atoms). The lowest gap in the spectrum runs from 285 to 419 cm⁻¹."]}, "run_times": {"this_property": ["Our DFT code, r²SCAN+rVV10 single point, 19 runs (9 atoms, 144 k-points): 12 to 37 s each on 4 vCPUs (Intel Xeon), summing to 11 min.", "Our DFT code, r²SCAN+rVV10 single point, 57 runs (18 atoms, 72 k-points): 5 to 40 s each on 16 vCPUs, summing to 14 min.", "Our DFT code, r²SCAN DFPT permittivity and Born charges with their ground state (9 atoms, 90 k-points, further k-points of its own for the field's response): 14 s on 16 vCPUs (AMD EPYC).", "phonopy, phonon spectrum and thermal properties from given force constants (9 atoms): 2 s on 4 vCPUs (Intel Xeon).", "phonopy, phonon density of states from given force constants (9 atoms): 2 s on 4 vCPUs (Intel Xeon).", "phonopy, phonon dispersion from given force constants (9 atoms): 1 s on 4 vCPUs (Intel Xeon).", "Together these used 4.5 vCPU-hours."]}}